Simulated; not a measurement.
{"formula": "BaTh2P3", "space_group": "P6_3/mmc", "property": "band gap", "method": {"name": "HSE06, without phonons or spin–orbit coupling, but for the values that name the coupling", "program": "dft", "known_error": "In our tests HSE06 closed several narrow gaps, of up to 0.3 eV, and an optical one of 0.75 eV. A zero can also be false where the real crystal has a lower symmetry."}, "structure": {"cell": {"a": 4.225, "c": 21.619}, "sites": [["Ba", "2b", 0, 0, 0.25], ["Th", "4f", "1/3", "2/3", 0.0789], ["P", "2a", 0, 0, 0], ["P", "4f", "1/3", "2/3", 0.651]], "relaxed_in": "r²SCAN+rVV10", "starting_structure": "a calculated one from the Alexandria database"}, "values": {"band_gap_eV": 0.0, "band_gap_with_spin_orbit_eV": 0.0}, "ground_state": {"method": "r²SCAN+rVV10", "program": "dft", "energy_above_hull_meV_per_atom": 4, "band_gap_eV": 0.0, "band_gap_with_spin_orbit_eV": 0.0, "magnetic_order": "none"}, "notes_on_the_results": {"notes": ["When HSE06 is made self-consistent with spin–orbit coupling, there is still no gap."]}, "run_times": {"this_property": ["HSE06 single point with band energies (12 atoms, 98 k-points, bands at 4 k-points): 62 s on 16 vCPUs (Intel Xeon).", "r²SCAN+SOC single point with band energies (12 atoms, 128 k-points, with a search for the band edges over many further k-points): 29 s on 16 vCPUs (Intel Xeon).", "HSE06+SOC single point with band energies (12 atoms, 98 k-points, bands at 2 k-points): 4.6 min on 32 vCPUs (Intel Xeon).", "r²SCAN single point, 2 runs (12 atoms): 13 s (72 k-points) and 28 s (432 k-points) on 4 vCPUs (Intel Xeon).", "r²SCAN single point with band energies (12 atoms, 162 k-points, bands at 78 k-points): 11 s on 16 vCPUs (Intel Xeon).", "Together these used 3.0 vCPU-hours."]}}